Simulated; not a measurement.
{"formula": "Mg2Zr2Pd3", "space_group": "R3m", "property": "electric field gradients and quadrupole couplings", "method": {"name": "r²SCAN", "program": "our DFT code", "known_error": "In our tests on 74 crystals, 83 quadrupole couplings of various elements lay typically 10% from the measured ones, and within 25% four times in five, though small ones can be far off."}, "notes": ["The gradients are for atoms at rest. Vzz is the tensor's principal value of largest size. A coupling is the size of eQVzz/h, for the isotope's tabulated quadrupole moment Q (Stone, IAEA, INDC(NDS)-0833, 2021). A site's number counts its element's sites in the structure's order."], "caution": "Some of these results are doubtful; see the notes after them.", "structure": {"cell": {"a": 4.556, "c": 22.16}, "sites": [["Mg", "3a", 0, 0, 0], ["Mg", "3a", 0, 0, 0.4959], ["Zr", "3a", 0, 0, 0.2445], ["Zr", "3a", 0, 0, 0.75], ["Pd", "3a", 0, 0, 0.3706], ["Pd", "3a", 0, 0, 0.6237], ["Pd", "3a", 0, 0, 0.874]], "relaxed_in": "r²SCAN", "starting_structure": "a calculated one from the Open Quantum Materials Database"}, "values": {"sites": {"Mg1": {"Vzz_1e21_V_per_m2": 1.66, "asymmetry": 0.0, "Vzz_axis": "along c (towards a neighbouring Pd)", "isotope": "25Mg", "quadrupole_coupling_size_MHz": 7.99, "highest_NQR_line_MHz": 2.4}, "Mg2": {"Vzz_1e21_V_per_m2": -1.16, "asymmetry": 0.0, "Vzz_axis": "along c (towards a neighbouring Pd)", "isotope": "25Mg", "quadrupole_coupling_size_MHz": 5.57, "highest_NQR_line_MHz": 1.67}, "Zr1": {"Vzz_1e21_V_per_m2": 7.65, "asymmetry": 0.0, "isotope": "91Zr", "quadrupole_coupling_size_MHz": 32.6, "highest_NQR_line_MHz": 9.77}, "Zr2": {"Vzz_1e21_V_per_m2": -9.21, "asymmetry": 0.0, "isotope": "91Zr", "quadrupole_coupling_size_MHz": 39.2, "highest_NQR_line_MHz": 11.8}, "Pd1": {"Vzz_1e21_V_per_m2": -0.57, "asymmetry": 0.0, "isotope": "105Pd", "quadrupole_coupling_size_MHz": 9.09, "highest_NQR_line_MHz": 2.73}, "Pd2": {"Vzz_1e21_V_per_m2": 0.84, "asymmetry": 0.0, "isotope": "105Pd", "quadrupole_coupling_size_MHz": 13.4, "highest_NQR_line_MHz": 4.02}, "Pd3": {"Vzz_1e21_V_per_m2": 2.27, "asymmetry": 0.0, "isotope": "105Pd", "quadrupole_coupling_size_MHz": 36.2, "highest_NQR_line_MHz": 10.8}}}, "ground_state": {"method": "r²SCAN", "program": "our DFT code", "energy_above_hull_meV_per_atom": 78, "magnetic_order": "none"}, "notes_on_the_results": {"notes": ["The gradient at Pd1, Pd2 and Pd3 is what is left of large parts that cancel. In our repeats of gradients over 0.3 × 10²¹ V/m² that passed our other checks, our DFT code's and VASP's sizes differed by over a quarter at 3 of 36 sites of Pd and 12 of 55 of Pt.", "At Zr1, Zr2, Pd1, Pd2 and Pd3, a coarser mesh of k-points may change the gradient by up to a quarter, or by 0.04 × 10²¹ V/m² where it is small."]}, "run_times": {"this_property": ["Our DFT code, r²SCAN single point with electric field gradients (7 atoms, 2,916 k-points): 13 s on 16 vCPUs (AMD EPYC).", "Our DFT code, r²SCAN single point with electric field gradients (7 atoms, 1,372 k-points): 28 s on 4 vCPUs (AMD EPYC).", "Together these used 5.3 vCPU-minutes."]}}